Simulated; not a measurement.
{"formula": "KGdPo2", "space_group": "R-3m", "property": "effective masses", "method": {"name": "r²SCAN+rVV10 without spin–orbit coupling or phonons, as the bare bands' conductivity masses, averaged over each edge's carriers at 300 K", "program": "The DFT code and BoltzTraP2 26.3.1", "known_error": "We have no test on magnets, whose masses depend strongly on the functional."}, "notes": ["A carrier's mass is the harmonic mean over directions.", "The distance to the next band is the least at one k-point, among the states within 0.1 eV of the edge.", "The masses are averaged over magnetic domains.", "The moments are held in their order, which a real crystal may have lost at 300 K. Another order, even of nearly the same energy, can halve or double a heavy mass.", "The remaining notes are on the crystal's structure and ground state.", "Nearly all the compounds of Po from which the hull is built are copies of like elements' compounds, so a missing competing phase is likelier than usual.", "Without spin–orbit coupling, the gap in r²SCAN+rVV10 of a compound of Pb, Bi or Po can be far wider than the real one, as it is in PbTe and Bi₂Te₃.", "With spin–orbit coupling a gap in r²SCAN+rVV10 is usually too narrow, so it needn't be nearer the real one than the gap without.", "r²SCAN+rVV10 can choose the wrong magnetic order, or give one to a crystal that really has none."], "caution": "Some of these results are doubtful; see the notes after them.", "values": {"electron_mass_mₑ": 0.81, "electron_masses_by_direction_mₑ": {"in the ab plane": 0.68, "along c": 1.3}, "electron_density_of_states_mass_mₑ": 1.4, "effective_density_of_conduction_states_at_300_K_per_cm3": 4.1e+19, "distance_to_the_next_conduction_band_of_its_spin_eV": 0.01, "hole_mass_mₑ": 0.52, "hole_masses_by_direction_mₑ": {"in the ab plane": 0.38, "along c": 2.1}, "hole_density_of_states_mass_mₑ": 0.91, "effective_density_of_valence_states_at_300_K_per_cm3": 2.2e+19, "distance_to_the_next_valence_band_of_its_spin_eV": 0.01}, "structure": {"cell": {"a": 4.596, "c": 24.858}, "sites": [["K", "3a", 0, 0, 0], ["Gd", "3b", 0, 0, 0.5], ["Po", "6c", 0, 0, 0.2386]], "relaxed_in": "r²SCAN+rVV10", "starting_structure": "a guess, made by putting other elements into another crystal's structure, with its cell estimated from like compounds, by learned potentials and a fit to DFT's volumes"}, "ground_state": {"method": "r²SCAN+rVV10", "program": "dft", "energy_above_hull_meV_per_atom": 0, "magnetic_order": "antiferromagnetic"}, "notes_on_the_results": {"notes": ["Spin–orbit coupling, which is left out, takes much of r²SCAN+rVV10's gap, so the real masses may be far from these, and even several times lighter.", "The magnetic cell is twice as large as the crystal's primitive cell. That folds the bands, so the next band can be the same one, brought from another wavevector."]}, "run_times": {"this_property": ["r²SCAN+rVV10 single point with band energies, 6 runs (8 atoms, 128 k-points, spin-polarised): from 63 s (bands at 52 k-points) to 1.9 min (bands at 320 k-points) on 16 vCPUs (Intel Xeon), summing to 10 min.", "BoltzTraP2, band interpolation and Boltzmann transport (8 atoms, 24 bands, 806 irreducible k-points): 39 s on 4 vCPUs (AMD EPYC).", "Together these used 2.8 vCPU-hours."]}}